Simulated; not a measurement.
{"formula": "Rh3CuIn2", "space_group": "P4/mmm", "property": "band gap", "method": {"name": "HSE06, without phonons or spin–orbit coupling", "program": "dft", "known_error": "In our tests HSE06 closed several narrow gaps, of up to 0.3 eV, and an optical one of 0.75 eV. A zero can also be false where the real crystal has a lower symmetry."}, "values": {"band_gap_eV": 0.0, "band_gap_with_spin_orbit_eV": null}, "structure": {"cell": {"a": 3.157, "c": 9.139}, "sites": [["Rh", "1a", 0, 0, 0], ["Rh", "2g", 0, 0, 0.3506], ["Cu", "1d", 0.5, 0.5, 0.5], ["In", "2h", 0.5, 0.5, 0.1805]], "relaxed_in": "r²SCAN", "starting_structure": "a calculated one from the Alexandria database"}, "ground_state": {"method": "r²SCAN", "program": "dft", "energy_above_hull_meV_per_atom": 36, "band_gap_eV": 0.0, "magnetic_order": "none"}, "notes_on_the_results": {"notes": ["HSE06 with spin–orbit coupling wasn't run, since so plain a metal would have no gap with it either."]}, "run_times": {"this_property": ["HSE06 single point with band energies (6 atoms, 144 k-points, bands at 9 k-points): 16 s on 16 vCPUs (AMD EPYC)."]}}